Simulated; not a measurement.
{"material": "amorphous SiO₂/largely crystalline HfO₂ with an oxide layer of 75% Nb and 25% Y", "family": "dipole layers between amorphous silica and largely crystalline hafnia", "design": {"dopant": "Y", "codopant": "Nb", "share": 75}, "added_cations_1e14_per_cm2": {"Nb": 5.44, "Y": 1.81}, "method": "Learned potentials made this structure. NEP89 quenched the two films, and PET-MAD relaxed them, and then, with every mass set to 25 u, melted the middle of the stack at 5000 K, held it at 3200 K for 4.5 ps, cooled it to 1400 K in 9 ps and then to 100 K, and relaxed it. r²SCAN at 500 eV (PAW, Γ point, dipole correction) then relaxed it for up to 12 steps, towards 0.12 eV/Å. Atoms tagged 0 stayed where the potentials put them, and those tagged 2 moved as one body. The undoped stacks' and crystalline oxides' values were calculated beforehand in the DFT code, with the same PAW files. A threshold shift is the vacuum step of a blank, which is the same stack with a layer of HfO₂, less this stack's.", "check_against_measurements": "This method missed its check: for six elements, differences between mean shifts were 0.32 V off, where 0.25 was allowed and predicting no change gives 0.44. That supports a large change's direction, and not its size. The other quantities are unchecked. No measured shift was compared for Nb. Measured with Y alone, in other stacks: −0.14 V for 0.1 nm of its oxide, and −0.22 V for 0.7 nm (Zheng et al., IEEE Transactions on Electron Devices, 2022).", "limits": "There is no silicon channel, gate metal or fixed charge, and the layer was put at the interface by hand. The potentials have no explicit long-range electrostatics. PET-MAD's energies favour large dipoles more than r²SCAN's do, so it probably exaggerates differences between layers. The slab's free faces can set its gap. The melt's height is fixed by an assumed volume for each oxide, which the added thickness mostly repeats.", "note": "This is one small glass. Its step scatters from glass to glass by 0.6 to 1.2 V, depending on the layer, so only the mean of many is a prediction. A state's shares are as the DFT code divides it among the atoms, and another division would give other shares.", "zero_of_the_shifts": "The blank only adds HfO₂ to HfO₂, which should shift nothing, yet its vacuum step lies 0.26 ± 0.05 V from that of the stack with no layer, for an unknown cause. So the zero of these shifts is unsure by about that much, and those from the blank were mostly more negative than the measured ones. This layer's mean shift is negative from the blank and positive from the stack with no layer, so the calculation doesn't show which way it moves a threshold.", "threshold_shift_of_all_cells_V": {"mean": -0.268, "standard_error": 0.062, "cells": 126, "mean_from_the_stack_with_no_layer": 0.007}, "r2SCAN": {"vacuum_step_hafnia_less_silica_eV": -2.003, "slab_gap_eV": 3.59, "highest_filled_state_shares": {"O": 0.95, "Si": 0.0, "Hf": 0.04, "Nb": 0.01, "Y": 0.0}, "lowest_empty_state_shares": {"O": 0.31, "Si": 0.0, "Hf": 0.05, "Nb": 0.64, "Y": 0.01}, "threshold_shift_V": 0.977, "largest_force_left_eV_per_angstrom": 0.054, "dopants": {"Nb": {"effective_coordination_number": 4.8, "oxygen_bond_angstrom": 1.929, "share_of_its_oxygens_on_Si": 0.07, "share_of_its_oxygens_on_Hf": 0.86}, "Y": {"effective_coordination_number": 5.98, "oxygen_bond_angstrom": 2.32, "share_of_its_oxygens_on_Si": 0.0, "share_of_its_oxygens_on_Hf": 0.83}}, "Si_O_Si_bridges": 46, "oxygens_on_one_Si": 4, "O_O_bonds": 0}, "structure_from_the_learned_potentials": {"cell_angstrom": [10.5, 10.5, 30.0], "elements": "O Si O Si O O O O O O Si O Si O O O O Si O Si O O O Si O O Si O O O O Si Si Si O O Si O Si O O O O O O O Si Si Si O Si O Si Si O Si O O O O Si O Si Si O O O O O O Si O O Hf O O O O O O O Hf O O Hf O O Hf Hf Hf Hf O O O O O Hf O O O O O Hf O Hf Hf Hf O Hf O Hf Hf O O O Hf O Hf Hf O O O O Hf O O O O O O Hf O O Hf O O Hf O O Hf Hf O O O O O O Nb O O Nb O O O Y O Nb O Y O O O O Nb O O O Nb Nb O", "tags": "10001100010110110101101110011001111100011100111000100111100001000000010011211212221112221112221121211221212112211211211221221222211222112112221111111111111111111111111111", "positions_angstrom": [[0.931, 3.782, 9.9], [8.499, 0.38, 6.57], [6.005, 5.307, 8.162], [9.253, 5.872, 7.105], [7.041, 2.105, 12.263], [6.796, 3.816, 10.248], [2.183, 1.842, 8.35], [8.112, 10.235, 8.013], [0.698, 2.908, 6.43], [6.033, 9.115, 9.492], [9.8, 2.844, 7.277], [0.906, 5.545, 12.006], [1.006, 2.237, 9.351], [5.594, 0.103, 7.543], [2.542, 3.603, 11.847], [9.072, 0.816, 11.32], [1.512, 9.627, 8.019], [6.483, 8.652, 10.969], [10.091, 1.973, 8.614], [9.119, 6.994, 10.101], [4.252, 3.882, 9.705], [7.318, 10.379, 5.558], [6.85, 1.031, 9.858], [3.848, 4.281, 11.218], [8.921, 5.717, 11.162], [7.854, 5.862, 6.272], [1.434, 7.113, 6.255], [0.25, 7.73, 13.406], [3.075, 8.244, 9.888], [1.994, 0.681, 5.99], [9.397, 4.352, 7.643], [0.891, 7.185, 12.045], [0.041, 1.299, 11.736], [1.02, 4.017, 11.523], [2.414, 7.74, 12.198], [5.155, 7.965, 11.606], [5.011, 2.874, 6.355], [5.503, 6.865, 6.054], [4.252, 7.87, 6.062], [7.844, 7.858, 10.605], [7.169, 0.509, 15.868], [1.099, 1.184, 10.532], [9.069, 6.907, 8.368], [4.816, 9.271, 5.346], [0.054, 7.608, 10.659], [3.771, 5.883, 11.111], [6.517, 3.572, 11.852], [2.5, 8.381, 8.411], [2.096, 2.129, 6.746], [8.59, 2.023, 6.547], [3.653, 7.48, 11.192], [5.71, 4.23, 5.774], [5.738, 3.947, 9.038], [8.418, 5.689, 12.75], [7.114, 4.76, 12.726], [7.468, 0.845, 11.355], [0.034, 2.888, 12.193], [1.685, 7.072, 7.875], [0.053, 6.23, 6.137], [9.991, 10.393, 6.264], [1.025, 9.971, 6.489], [4.96, 3.675, 12.199], [6.66, 10.376, 8.725], [6.28, 5.552, 6.561], [3.852, 8.416, 7.529], [5.303, 1.534, 5.473], [3.381, 3.003, 6.321], [5.571, 2.79, 7.899], [1.128, 8.597, 5.661], [0.696, 0.239, 12.721], [5.718, 0.02, 5.92], [2.946, 6.941, 5.57], [1.193, 2.407, 20.687], [9.372, 8.023, 14.765], [6.384, 9.188, 22.834], [9.423, 3.128, 19.652], [1.009, 10.435, 20.945], [6.381, 3.941, 22.835], [6.693, 6.918, 16.326], [8.134, 3.615, 24.646], [8.133, 8.866, 24.647], [4.631, 5.055, 23.128], [4.539, 6.431, 18.679], [10.032, 6.547, 15.975], [9.918, 1.284, 20.481], [9.882, 9.189, 22.83], [1.14, 1.172, 24.593], [8.132, 10.304, 23.12], [9.283, 0.361, 16.639], [0.889, 3.936, 19.429], [3.084, 6.579, 20.523], [9.885, 1.214, 22.639], [4.634, 1.172, 24.593], [2.88, 3.942, 22.836], [6.256, 0.258, 18.7], [6.881, 2.733, 20.143], [4.634, 10.302, 23.121], [5.038, 9.492, 16.982], [1.131, 3.612, 24.654], [9.654, 2.372, 15.546], [10.197, 5.637, 18.921], [6.383, 6.465, 22.644], [2.882, 7.718, 24.225], [4.612, 7.749, 20.842], [2.882, 2.466, 24.221], [2.431, 2.642, 16.376], [9.883, 2.468, 24.221], [4.608, 5.106, 20.89], [0.822, 9.227, 19.182], [1.128, 8.866, 24.648], [1.132, 5.053, 23.128], [4.553, 4.239, 18.613], [3.776, 2.623, 19.517], [2.885, 1.219, 22.633], [8.211, 0.186, 21.001], [2.858, 1.125, 20.395], [4.628, 3.613, 24.649], [6.14, 6.515, 20.378], [2.951, 9.6, 16.81], [9.886, 3.938, 22.834], [8.126, 1.176, 24.591], [8.21, 5.945, 20.879], [1.139, 6.425, 24.597], [1.131, 10.305, 23.12], [1.471, 8.272, 17.555], [2.887, 6.468, 22.641], [2.881, 9.193, 22.838], [9.882, 6.464, 22.644], [8.134, 6.424, 24.599], [2.448, 5.236, 18.935], [6.404, 0.91, 20.538], [6.381, 1.215, 22.635], [4.634, 8.862, 24.647], [6.384, 7.716, 24.225], [3.645, 7.532, 16.469], [1.041, 5.276, 21.079], [9.883, 7.721, 24.223], [6.578, 4.997, 18.868], [4.57, 0.221, 21.029], [6.381, 2.467, 24.219], [8.134, 5.054, 23.126], [4.633, 6.422, 24.603], [1.081, 0.392, 16.504], [8.63, 4.488, 17.061], [5.884, 2.889, 17.6], [3.9, 1.175, 16.6], [1.156, 4.377, 15.748], [9.8, 4.183, 15.515], [6.898, 9.923, 11.906], [2.613, 10.279, 18.852], [7.747, 3.384, 18.531], [2.619, 9.581, 14.811], [9.861, 10.062, 14.788], [10.011, 0.242, 18.733], [8.557, 6.885, 17.688], [8.159, 1.787, 17.726], [5.876, 0.963, 17.049], [1.236, 2.783, 17.899], [1.996, 6.168, 16.879], [8.846, 8.873, 16.722], [9.533, 8.074, 19.537], [6.738, 7.768, 18.862], [1.355, 7.708, 20.459], [10.016, 6.593, 20.566], [8.134, 7.106, 13.48], [1.992, 1.969, 14.53], [3.595, 4.225, 16.826], [5.431, 7.639, 17.368], [1.254, 0.269, 14.509], [9.378, 4.837, 13.8]]}, "structure_after_r2SCAN": {"cell_angstrom": [10.5, 10.5, 30.0], "elements": "O Si O Si O O O O O O Si O Si O O O O Si O Si O O O Si O O Si O O O O Si Si Si O O Si O Si O O O O O O O Si Si Si O Si O Si Si O Si O O O O Si O Si Si O O O O O O Si O O Hf O O O O O O O Hf O O Hf O O Hf Hf Hf Hf O O O O O Hf O O O O O Hf O Hf Hf Hf O Hf O Hf Hf O O O Hf O Hf Hf O O O O Hf O O O O O O Hf O O Hf O O Hf O O Hf Hf O O O O O O Nb O O Nb O O O Y O Nb O Y O O O O Nb O O O Nb Nb O", "tags": "10001100010110110101101110011001111100011100111000100111100001000000010011211212221112221112221121211221212112211211211221221222211222112112221111111111111111111111111111", "positions_angstrom": [[0.921, 3.742, 9.931], [8.499, 0.38, 6.57], [6.005, 5.307, 8.162], [9.253, 5.872, 7.105], [7.061, 2.061, 12.268], [6.792, 3.781, 10.245], [2.183, 1.842, 8.35], [8.112, 10.235, 8.013], [0.698, 2.908, 6.43], [6.058, 9.096, 9.48], [9.8, 2.844, 7.277], [0.88, 5.48, 12.063], [1.004, 2.204, 9.361], [5.594, 0.103, 7.543], [2.544, 3.569, 11.854], [9.081, 0.768, 11.31], [1.512, 9.627, 8.019], [6.472, 8.618, 10.96], [10.091, 1.973, 8.614], [9.099, 6.934, 10.123], [4.247, 3.903, 9.697], [7.318, 10.379, 5.558], [6.842, 1.016, 9.868], [3.846, 4.25, 11.222], [8.914, 5.64, 11.183], [7.854, 5.862, 6.272], [1.434, 7.113, 6.255], [0.258, 7.631, 13.484], [3.058, 8.203, 9.892], [1.994, 0.681, 5.99], [9.397, 4.352, 7.643], [0.871, 7.118, 12.088], [0.049, 1.233, 11.75], [1.014, 3.961, 11.553], [2.385, 7.7, 12.204], [5.128, 7.967, 11.599], [5.011, 2.874, 6.355], [5.503, 6.865, 6.054], [4.252, 7.87, 6.062], [7.806, 7.766, 10.626], [7.056, 0.21, 15.964], [1.102, 1.136, 10.537], [9.069, 6.907, 8.368], [4.816, 9.271, 5.346], [0.019, 7.551, 10.717], [3.78, 5.854, 11.175], [6.506, 3.511, 11.841], [2.5, 8.381, 8.411], [2.096, 2.129, 6.746], [8.59, 2.023, 6.547], [3.632, 7.451, 11.204], [5.71, 4.23, 5.774], [5.738, 3.947, 9.038], [8.412, 5.57, 12.773], [7.068, 4.709, 12.723], [7.479, 0.802, 11.351], [0.057, 2.812, 12.229], [1.685, 7.072, 7.875], [0.053, 6.23, 6.137], [9.991, 10.393, 6.264], [1.025, 9.971, 6.489], [4.947, 3.582, 12.177], [6.66, 10.376, 8.725], [6.28, 5.552, 6.561], [3.852, 8.416, 7.529], [5.303, 1.534, 5.473], [3.381, 3.003, 6.321], [5.571, 2.79, 7.899], [1.128, 8.597, 5.661], [0.652, 0.153, 12.754], [5.718, 0.02, 5.92], [2.946, 6.941, 5.57], [1.055, 2.118, 20.788], [9.359, 7.817, 14.843], [6.244, 8.914, 22.954], [9.287, 2.832, 19.758], [0.869, 10.145, 21.057], [6.242, 3.668, 22.955], [6.598, 6.653, 16.42], [7.995, 3.342, 24.766], [7.994, 8.593, 24.767], [4.492, 4.782, 23.249], [4.412, 6.137, 18.762], [9.939, 6.294, 16.036], [9.782, 0.989, 20.588], [9.743, 8.916, 22.95], [1.001, 0.899, 24.714], [7.993, 10.031, 23.24], [9.207, 0.137, 16.733], [0.743, 3.656, 19.55], [2.955, 6.296, 20.639], [9.746, 0.941, 22.759], [4.495, 0.899, 24.713], [2.741, 3.669, 22.956], [6.2, -0.006, 18.803], [6.762, 2.434, 20.226], [4.495, 10.03, 23.241], [4.927, 9.217, 17.145], [0.992, 3.34, 24.774], [9.559, 2.174, 15.591], [10.048, 5.359, 19.044], [6.244, 6.192, 22.764], [2.743, 7.446, 24.345], [4.486, 7.465, 20.931], [2.743, 2.193, 24.341], [2.292, 2.341, 16.482], [9.744, 2.195, 24.342], [4.476, 4.832, 21.005], [0.708, 8.94, 19.284], [0.989, 8.593, 24.768], [0.993, 4.78, 23.248], [4.431, 3.941, 18.739], [3.643, 2.327, 19.639], [2.746, 0.946, 22.753], [8.077, -0.092, 21.12], [2.724, 0.832, 20.51], [4.489, 3.34, 24.769], [6.016, 6.23, 20.478], [2.85, 9.335, 16.899], [9.747, 3.665, 22.954], [7.986, 0.903, 24.711], [8.073, 5.673, 21.011], [1.0, 6.152, 24.717], [0.992, 10.032, 23.24], [1.362, 8.009, 17.644], [2.748, 6.196, 22.761], [2.742, 8.92, 22.959], [9.743, 6.191, 22.764], [7.995, 6.151, 24.719], [2.319, 4.953, 19.074], [6.272, 0.63, 20.649], [6.242, 0.942, 22.755], [4.495, 8.589, 24.767], [6.244, 7.443, 24.346], [3.549, 7.263, 16.555], [0.886, 5.006, 21.201], [9.744, 7.448, 24.343], [6.452, 4.709, 18.99], [4.435, -0.054, 21.146], [6.242, 2.194, 24.339], [7.995, 4.781, 23.246], [4.494, 6.149, 24.723], [1.03, 0.227, 16.575], [8.522, 4.24, 17.15], [5.782, 2.613, 17.716], [3.803, 0.9, 16.716], [1.048, 4.125, 15.834], [9.7, 3.984, 15.571], [6.912, 9.88, 11.898], [2.474, 10.019, 18.95], [7.636, 3.126, 18.61], [2.514, 9.335, 14.91], [9.801, 9.878, 14.865], [9.912, -0.025, 18.827], [8.465, 6.644, 17.755], [8.067, 1.542, 17.775], [5.782, 0.684, 17.153], [1.084, 2.568, 17.994], [1.948, 5.867, 16.991], [8.805, 8.643, 16.797], [9.41, 7.801, 19.633], [6.621, 7.468, 18.955], [1.231, 7.43, 20.566], [9.881, 6.322, 20.677], [8.136, 6.983, 13.52], [1.93, 1.735, 14.605], [3.465, 3.924, 16.967], [5.321, 7.352, 17.459], [1.171, 0.045, 14.554], [9.315, 4.672, 13.839]]}, "run_times": ["melt and quench of 2 cells with the learned potential PET-MAD, 64 runs (170 atoms): 3,307 to 7,091 s each on 4 vCPUs (AMD EPYC, Intel Xeon).", "r²SCAN relaxation, 127 runs (170 atoms): 112 to 1,051 s each on 16 vCPUs (AMD EPYC, Intel Xeon).", "HSE06 single point, 4 runs (170 atoms): 429 to 949 s each on 16 vCPUs (AMD EPYC, Intel Xeon)."]}